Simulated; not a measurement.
{"formula": "Tl2CuSbS4", "space_group": "I-4", "property": "relaxed structure and formation energy", "method": {"name": "r²SCAN+rVV10", "program": "our DFT code"}, "notes": ["A learned potential took the relaxation's first steps, and DFT finished it. No distortion of lower symmetry was looked for, except any that an order of spins or orbitals brings, so the crystal may be unstable against one.", "The values with spin–orbit coupling rest on a further run, with no atom moved. All the others leave it out. In our tests on six compounds, our DFT code and VASP differed by 0.01 eV per atom on average in the coupling's effect on the formation energy.", "The hull is built from a list of measured and predicted phases of these elements, in the same method. Most of those were relaxed by a learned potential and then loosely by DFT, which in a few left the potential's cell as it was.", "In our tests the cohesive energies of 22 transition metals missed by 0.4 eV per atom on average, and a compound carries its elements' errors in proportion.", "Without spin–orbit coupling, which lowers free atoms of Tl, Pb, Bi and Po, the cohesive energy is too high.", "A label such as Tl1 counts that element's sites, in the structure's order.", "The formation energy is relative to hcp Tl, fcc Cu, rhombohedral Sb and orthorhombic S₈.", "Our list of phases has no other structure of this formula, so none was compared.", "r²SCAN+rVV10 puts Cu's and Ag's filled d levels too high, so such a compound's gap is typically 0.6 to 1.1 eV too narrow, and can close."], "values": {"formation_energy_eV_per_atom": -0.324, "energy_above_hull_meV_per_atom": 47, "cohesive_energy_eV_per_atom": 3.32, "band_gap_eV": 0.9, "gap_is_direct": false, "least_direct_gap_eV": 0.95, "density_g_per_cm3": 5.9, "volume_Å3_per_atom": 25.43, "magnetic_order": "none", "formation_energy_with_spin_orbit_eV_per_atom": -0.282, "band_gap_with_spin_orbit_eV": 0.85, "least_direct_gap_with_spin_orbit_eV": 0.91, "dimensions_of_bonding": 3, "is_polar": false, "nearest_neighbours_Å": {"Cu–S": 2.28, "Sb–S": 2.39, "Tl–S": 3.13}, "neighbours": {"Tl1": "4 S at 3.13 Å [TlS₄, with angles of 93 and 152°]", "Tl2": "8 S (4 at 3.35 and 4 at 3.41 Å) [distorted TlS₈ triangular dodecahedron]", "Cu": "4 S at 2.28 Å [CuS₄, with angles of 96 and 142°]", "Sb": "4 S at 2.39 Å [SbS₄ tetrahedron, angles 105 to 118°]", "S": "1 Cu at 2.28 Å, 1 Sb at 2.39 Å (Cu–S–Sb 123°) and 3 Tl (1 at 3.13, 1 at 3.35 and 1 at 3.41 Å)"}, "shortest_distances_of_other_pairs_Å": {"Tl–Cu": 3.95, "Tl–Sb": 3.95}, "lowest_mixture_of_other_formulas": [{"formula": "TlCu2S3", "space_group": "Cc", "share_of_atoms": 0.375, "formation_energy_eV_per_atom": -0.313, "structure_is_from": "Alexandria"}, {"formula": "TlSbS2", "space_group": "P-1", "share_of_atoms": 0.375, "formation_energy_eV_per_atom": -0.419}, {"formula": "Tl3SbS4", "space_group": "P-1", "share_of_atoms": 0.25, "formation_energy_eV_per_atom": -0.387, "structure_is_from": "the Materials Project"}], "energy_above_that_mixture_meV_per_atom": 47}, "structure": {"cell": {"a": 7.181, "c": 7.89}, "sites": [["Tl", "2a", 0, 0, 0], ["Tl", "2c", 0, 0.5, 0.25], ["Cu", "2b", 0, 0, 0.5], ["Sb", "2d", 0, 0.5, 0.75], ["S", "8g", 0.1518, 0.2586, 0.595]], "relaxed_in": "r²SCAN+rVV10", "before_relaxation": {"source": "a calculated one from the Alexandria database", "space_group": "I-4", "cell": {"a": 7.252, "c": 8.278}, "sites": [["Tl", "2a", 0, 0, 0], ["Tl", "2c", 0, 0.5, 0.25], ["Cu", "2b", 0, 0, 0.5], ["Sb", "2d", 0, 0.5, 0.75], ["S", "8g", 0.148, 0.2603, 0.5936]]}}, "notes_on_the_results": {"notes": ["Through its 4 S, Tl1 shares edges with 4 Tl, and corners with 4 Cu and 4 Sb. Through its 8 S, Tl2 shares edges with 4 Tl, 4 Cu and 2 Sb, and corners with 8 Tl and 4 Sb. Through its 4 S, Cu shares edges with 4 Tl, and corners with 4 Tl and 4 Sb. Through its 4 S, Sb shares edges with 2 Tl, and corners with 8 Tl and 4 Cu.", "No moments survive from a start with parallel spins.", "The band gap is indirect, from the zone-boundary point k = (0, 0, 1) to the zone-boundary point k = (0.5, 0.5, 0.5). The least direct gap lies at the zone-boundary point k = (0.5, 0.5, 0.5). Here k is in the reciprocal axes of the conventional cell."], "on_the_method": {"known_error": "On compounds with a large volume per atom in our tests, it missed measured formation enthalpies by 0.06 eV per atom and volumes by 1.7% on average. Its competing phases and elements may have used any of our builds. Put on one zero, their energies agreed within 0.13 meV per atom in nine of ten, but about one magnetic run in fifty ended in another state."}}, "run_times": {"relaxation_and_ground_state": ["The learned potential PET-MAD, first guess at the structure, which DFT may not use (8 atoms): 10 s on 4 vCPUs (Intel Xeon).", "Our DFT code, r²SCAN+rVV10 single point, 3 runs (8 atoms): from 7 s (4×4×4 k-mesh) to 28 s (6×6×6 k-mesh) on 4 vCPUs (Intel Xeon), summing to 56 s.", "Our DFT code, r²SCAN+rVV10 relaxation, 2 runs (8 atoms): 8 s (192 k-points, 2 steps) and 11 s (96 k-points, 7 steps) on 16 vCPUs.", "Our DFT code, r²SCAN+rVV10 single point with band energies (8 atoms, 108 k-points, bands at 88 k-points): 6 s on 16 vCPUs (Intel Xeon).", "Our DFT code, r²SCAN+rVV10 single point with band energies (8 atoms, 108 k-points, bands at 7 k-points): 12 s on 4 vCPUs (Intel Xeon).", "Our DFT code, r²SCAN+rVV10+SOC single point with band energies (8 atoms, 4×4×4 k-mesh, bands at 10 k-points): 10 s on 16 vCPUs (Intel Xeon).", "Together these used 15 vCPU-minutes."]}}